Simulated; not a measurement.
{"formula": "Sc4NbGa3", "space_group": "I4/mcm", "property": "electric field gradients and quadrupole couplings", "method": {"name": "r²SCAN", "program": "dft", "known_error": "In our tests on 74 crystals, none a known magnet or with a U, 83 quadrupole couplings lay typically 10% from the measured ones, but small ones can be far off, and in four salts with nearly degenerate d orbitals Fe's Mössbauer splittings were mostly 1.6 to 3 times too large."}, "notes": ["The gradients are for atoms at rest. Vzz is the tensor's principal value of largest size. A coupling is the size of eQVzz/h, for the isotope's tabulated quadrupole moment Q (Stone, IAEA, INDC(NDS)-0833, 2021). A site's number counts its element's sites in the structure's order.", "The gradients are those of the magnetic state, whose order, uneven filling of the orbitals or slight distortion can give a site a gradient or an asymmetry that the structure's symmetry forbids. Where it makes a site's atoms differ, the largest is given. An NQR line leaves out the hyperfine field of that order, which would split it."], "caution": "Some of these results are doubtful; see the notes after them.", "structure": {"cell": {"a": 10.851, "c": 5.242}, "sites": [["Sc", "16k", 0.0815, 0.2208, 0], ["Nb", "4b", 0, 0.5, 0.25], ["Ga", "4a", 0, 0, 0.25], ["Ga", "8h", 0.1591, 0.6591, 0]], "relaxed_in": "r²SCAN", "starting_structure": "a guess, made by putting other elements into another crystal's structure, and relaxing or resizing it with learned potentials"}, "values": {"sites": {"Sc": {"Vzz_1e21_V_per_m2": -1.7, "asymmetry": 0.71, "isotope": "45Sc", "quadrupole_coupling_size_MHz": 9.04, "highest_NQR_line_MHz": 1.83}, "Nb": {"Vzz_1e21_V_per_m2": 13.4, "asymmetry": 0.0, "isotope": "93Nb", "quadrupole_coupling_size_MHz": 104, "highest_NQR_line_MHz": 17.3}, "Ga1": {"Vzz_1e21_V_per_m2": 7.84, "asymmetry": 0.0, "Vzz_axis": "along c (towards a neighbouring Ga)", "isotope": "69Ga", "quadrupole_coupling_size_MHz": 32.4, "highest_NQR_line_MHz": 16.2}, "Ga2": {"Vzz_1e21_V_per_m2": -2.05, "asymmetry": 0.21, "Vzz_axis": "at right angles to c", "isotope": "69Ga", "quadrupole_coupling_size_MHz": 8.46, "highest_NQR_line_MHz": 4.26}}}, "ground_state": {"method": "r²SCAN", "program": "dft", "energy_above_hull_meV_per_atom": 0, "magnetic_order": "antiferromagnetic"}, "notes_on_the_results": {"notes": ["By Löwdin's projections, Ga1's p orbital along the axis of Vzz holds 0.74 electrons, and the two across it 1.03 each on average; Ga2's p orbital along the axis of Vzz holds 0.93 electrons, and the two across it 0.97 each on average. These counts move charge from anions to cations, so they compare only between sites with like neighbours, and to about 0.03 electron. In our tests such counts followed large changes of a gradient, but not always those of about 10%.", "At Sc and Nb, a coarser mesh of k-points may change the gradient by up to a quarter, or by 0.04 × 10²¹ V/m² where it is small.", "The remaining notes are on the crystal's structure and ground state.", "Only some starts reach its moments, and DFT often gives such a metal moments that the real one lacks, so this one's may not be real."]}, "run_times": {"this_property": ["r²SCAN single point with electric field gradients, 2 runs (32 atoms, spin-polarised): 48 s (80 k-points) and 60 s (160 k-points) on 16 vCPUs (AMD EPYC).", "r²SCAN single point (32 atoms, 160 k-points, spin-polarised): 1.9 min on 16 vCPUs (AMD EPYC).", "Together these used 60 vCPU-minutes."]}}